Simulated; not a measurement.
{"property": "XPS core-level shifts at a defect", "host": "zinc-blende GaAs", "formula": "GaAs", "space_group": "F-43m", "defect": "Cu on a site of Ga next to an interstitial Li", "symbol": "Cu_Ga–Li_i(-1)", "charge": -1, "series": ["Core-level shifts of Cu in zinc-blende GaAs", "Core-level shifts of Li in zinc-blende GaAs", "Core-level shifts of the host's atoms around a guest on a site of Ga next to an interstitial Li in zinc-blende GaAs"], "method": "Every value is calculated by DFT, and not measured, in the plane-wave PAW program VASP 6.6.1. The cell has 216 sites, on a lattice from r²SCAN in our DFT code, with one mean-value k-point, a cutoff of 410 eV, a finer grid for the density than usual and the PAW files As_GW, Cu, Ga_GW and Li_GW. The start is the lowest state of this charge in an earlier search of many sites, shapes and spins, in r²SCAN and HSE06. Its relaxation is in the meta-GGA r²SCAN, as a closed shell. That state's bonds, charges and core levels are used to choose at most three atoms, within 5.5 Å of the defect. On that structure, r²SCAN, the screened hybrid HSE06 and the GGA PBEsol give each one's binding energy as the difference of two total energies (ΔSCF), without and with a whole core hole. Its electron leaves the cell, the valence electrons relax, and the atoms and the other core electrons are held. The hole has no spin, and there is no spin–orbit coupling. Such an energy holds a constant of the PAW file, so only its shift is given, from a reference in the same supercell. Our own code aligns each cell with the perfect one by its far atoms' core levels, and takes out the potential of a charged defect's images, as Kumagai and Oba's point charges (Phys. Rev. B 89, 195205) in the crystal's calculated static permittivity. Bader charges are from critic2, with the smooth valence density summed in the whole density's basins, so they can differ from all-electron ones. The warm-ups start from neutral atoms' density, which in a charged cell draws a harmless warning from VASP's mixer (BRMIX).", "definitions": "A positive shift is to a higher binding energy. It's that between two peaks of one sample, with one Fermi level, in the limit of few defects. A defect that moves the Fermi level also moves all the peaks together, which isn't counted. A charged defect's own potential is counted, with no screening by free carriers or by a nearby defect of the other sign. The initial-state part is from the Kohn–Sham core level in the ground state, and the screening part is the rest, which is negative where the electrons screen the hole better than at the reference. The final state is the one that an SCF with a closed shell reached, and there are no satellites, widths or intensities. Few atoms lie beside a dilute defect, so a shift doesn't show that its peak could be seen. A small v is a vacancy.", "lab_check": "This method missed its lab check, whose mark was a mean miss of 25%. On 36 shifts of a host's atom with one or two known bonds changed, r²SCAN's mean miss was 0.63 eV, or 56% of the measured shifts' mean size (59% in HSE06 and 52% in PBEsol). Of the 34 that were measured at 0.3 eV or more, it gave 33 the right sign and 1 almost no shift, but it gave the smaller shift of Si–H in silicon the wrong sign. All are lines of O, C, Si, Ge or As, so no metal's line was checked, and none was measured at a lone defect in a bulk crystal. They are of the same bond at a surface, at an interface or in a film, where its strain, screening and charge differ. Our shift was too large in 13 of the 14 where our defect was charged (mostly O–H), and too small in 15 of the 22 where it was neutral. On 6 shifts between two forms of a guest, mostly in heavily doped or implanted samples, r²SCAN's mean miss was 2.55 eV (89%), with every sign right. Most of that miss is from two shifts in SiO₂ between forms of opposite charge, which it made about 2.5 times too large.", "known_error": "In our tests in r²SCAN, a cell about twice as large moved 35 shifts at 16 charged defects by a mean 0.02 eV (1.5% of their mean size) and at most 0.08, and 12 shifts at 6 neutral ones by a mean 0.04 eV (6%) and at most 0.15, at a deep defect in silicon. A cutoff of 600 eV with harder PAW files for the light elements moved 20 shifts by a mean 0.01 eV (0.7%). Like atoms' core levels in the perfect cells differ by up to 0.04 eV, and mostly by under 0.01, so a shift of under 0.1 eV means little. Searching 61 defects again, with three times the random moves, found a lower state at 7 of their 183 stable charges (4%).", "notes": ["With one k-point, atoms that should be alike beside a deep defect in silicon can differ in their places and shifts, and the most shifted of them is the one given. This host's narrow gap probably gives it the same error.", "This PAW file for As freezes the shallow 3d shell that holds the hole, which can put its shifts off, above all beside O or F. "], "lines": [{"line": "Cu 2p", "atom": "Cu1", "which": "the defect's own Cu", "neighbours_in_r²SCAN": "4 As at 2.32 to 2.42 Å and 1 Li at 2.38 Å", "Bader_charge_in_r²SCAN_e": 0.12, "against": "the line of Cu_Ga(-2) in the same crystal", "shift_eV": {"r²SCAN": 0.49, "HSE06": 0.52, "PBEsol": 0.44}, "agreement_between_methods": "The three methods agree on the sign. They span 0.08 eV, or 17% of their mean size.", "parts_in_r²SCAN_eV": {"initial_state": 0.4, "screening": 0.09}, "alignment_and_images_included_in_r²SCAN_eV": 0.18, "reference_sites_in_r²SCAN": [{"neighbours": "4 As at 2.35 to 2.36 Å", "Bader_charge_e": 0.18}]}, {"line": "Li 1s", "atom": "Li2", "which": "the defect's own Li", "neighbours_in_r²SCAN": "1 Cu at 2.38 Å, 3 Ga at 2.64 Å and 6 As at 2.69 to 2.91 Å", "Bader_charge_in_r²SCAN_e": 0.84, "against": "the line of Li_Ga(-2) in the same crystal", "note": "With the hole in the reference the far atoms feel only part of the charge that they do of a hole in the perfect crystal (70% in PBEsol). So some charge may have fallen towards that hole, or another final state may lie close by, and this shift is less sure.", "shift_eV": {"r²SCAN": 2.41, "HSE06": 2.48, "PBEsol": 2.15}, "agreement_between_methods": "The three methods agree on the sign. They span 0.33 eV, or 14% of their mean size.", "parts_in_r²SCAN_eV": {"initial_state": 2.23, "screening": 0.18}, "alignment_and_images_included_in_r²SCAN_eV": 0.2, "reference_sites_in_r²SCAN": [{"neighbours": "4 As at 2.42 Å", "Bader_charge_e": 0.81}]}, {"line": "As 3d", "atom": "As4", "which": "the As whose bonds the defect changes most, or one of several such, which is on or near a site of its own, 2.4 Å from the nearest part of the defect", "neighbours_in_r²SCAN": "1 Cu at 2.42 Å, 3 Ga at 2.43 to 2.46 Å and 1 Li at 2.69 Å", "Bader_charge_in_r²SCAN_e": -0.68, "against": "the line of As in the perfect crystal", "shift_eV": {"r²SCAN": -0.55, "HSE06": -0.57, "PBEsol": -0.49}, "agreement_between_methods": "The three methods agree on the sign. They span 0.08 eV, or 15% of their mean size.", "parts_in_r²SCAN_eV": {"initial_state": -0.55, "screening": 0.0}, "alignment_and_images_included_in_r²SCAN_eV": -0.17, "reference_sites_in_r²SCAN": [{"neighbours": "4 Ga at 2.45 Å", "Bader_charge_e": -0.67}]}], "structure_in_r²SCAN": {"shape": "One Cu lies on a 4-fold site of Ga, with 4 As at 2.32 to 2.42 Å and 1 Li at 2.38 Å. One Li lies between the sites, with 1 Cu at 2.38 Å, 3 Ga at 2.64 Å and 6 As at 2.69 to 2.91 Å. Those two atoms are 2.38 Å apart.", "largest_force_eV_per_Å": 0.03, "triplet_above_the_closed_shell_at_this_structure_and_k_point_eV": 1.4, "nearest_and_most_shifted_atoms": {"columns": "atom, x, y and z (Å from the defect's middle), Bader charge (e), and initial-state shift (eV; As 3d, Cu 2p, Ga 2p and Li 1s) from its own site in the perfect crystal, or for one of the defect's own atoms from its reference. The initial-state shifts of Ga are rough here, with the d shell frozen, which has moved them by up to 0.6 eV, or more than their size", "rows": ["Cu1 -0.688 0.688 -0.688 +0.12 +0.40", "Li2 0.689 -0.688 0.688 +0.84 +2.23", "As3 -2.026 2.026 -2.026 -0.60 -0.72", "As4 -1.998 -0.747 0.747 -0.68 -0.55", "As5 0.747 1.998 0.747 -0.68 -0.55", "As6 0.747 -0.746 -1.998 -0.68 -0.55", "Ga7 2.249 -2.248 -0.760 +0.57 -0.17", "Ga8 -0.760 -2.248 2.249 +0.57 -0.17", "Ga9 2.249 0.760 2.249 +0.57 -0.17", "As10 0.786 -3.594 0.786 -0.74 -0.13", "As11 3.594 -0.785 0.786 -0.74 -0.13", "As12 0.786 -0.785 3.594 -0.74 -0.13", "Ga13 -3.440 3.440 -0.670 +0.66 -0.39", "Ga14 -3.440 0.671 -3.440 +0.66 -0.39", "Ga15 -0.670 3.440 -3.440 +0.66 -0.39", "Ga16 -3.430 0.587 2.188 +0.66 -0.31"]}, "references": {"Cu_Ga(-2)": "One Cu lies on a 4-fold site of Ga, with 4 As at 2.35 to 2.36 Å.", "Li_Ga(-2)": "One Li lies on a 4-fold site of Ga, with 4 As at 2.42 Å."}, "primitive_cell_Å": ["2.8340 -2.8341 0.0000", "-2.8340 0.0000 -2.8340", "2.8340 2.8341 0.0000"], "supercell_matrix": [[3, 6, 3], [3, 0, 3], [3, 0, -3]], "nearest_image_Å": 17}, "run_times": ["r²SCAN relaxation in VASP, with core levels and a triplet's single point, 3 runs (216 to 217 atoms): 1,471 to 2,757 s each on 16 vCPUs (AMD EPYC).", "r²SCAN relaxation of the perfect cell in VASP, with core levels (216 atoms): 655 s on 16 vCPUs (AMD EPYC).", "r²SCAN single point in VASP, and its Bader charges in critic2, 4 runs (216 to 217 atoms): 976 to 1,359 s each on 16 vCPUs (AMD EPYC).", "r²SCAN single points without a core hole and with each, in VASP, from a semilocal warm-up, 4 runs (216 to 217 atoms): 1,392 to 2,038 s each on 16 vCPUs (AMD EPYC).", "HSE06 single point without a core hole, in VASP, from a semilocal warm-up, 4 runs (216 to 217 atoms): 1,531 to 3,271 s each on 16 vCPUs (AMD EPYC, Intel Xeon).", "HSE06 single point with a core hole, in VASP, from a semilocal warm-up, 6 runs (216 to 217 atoms): 1,321 to 2,916 s each on 16 vCPUs (AMD EPYC, Intel Xeon).", "PBEsol single points without a core hole and with each, in VASP, from a semilocal warm-up, 4 runs (216 to 217 atoms): 564 to 1,096 s each on 16 vCPUs (AMD EPYC, Intel Xeon).", "PBEsol single point without a core hole, in VASP, from a semilocal warm-up (216 atoms): 140 s on 16 vCPUs (Intel Xeon)."]}